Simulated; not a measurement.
{"molecule": "TiH3Cl", "what": "How chlorotrihydridotitanium ionises, takes up an electron and breaks into ions, in the gas", "formula": "H3ClTi", "about": "Each species is calculated as one molecule in vacuum, in its lowest form found. Molecules are chosen to fill series, and some have never been made.", "series": ["The ions of MH3Cl, in the gas", "The ions of TiClX3, in the gas", "The ions of TiH3X, in the gas", "The ions of TiHₙCl, in the gas", "The ions of TiH₄₋ₙClₙ, in the gas", "Ions by the loss of H from MH3Cl, in the gas", "Ions by the loss of X from TiClX3, in the gas", "Ions by the loss of H from TiH3X, in the gas", "Ions by the loss of H from TiHₙCl, in the gas", "Ions by the loss of H from TiH₄₋ₙClₙ, in the gas", "Ions by the loss of Cl from MH3Cl, in the gas", "Ions by the loss of Cl from TiClX3, in the gas", "Ions by the loss of X from TiH3X, in the gas", "Ions by the loss of Cl from TiHₙCl, in the gas", "Ions by the loss of Cl from TiH₄₋ₙClₙ, in the gas"], "method": {"program": "PySCF 2.15.1, with density fitting. Our own code converges most of its orbitals, by direct minimisation, moves the atoms, and does some of its sums in a faster order.", "structures": "Relaxed in ωB97X-D3(BJ) and def2-TZVP (def2-SVP on C and H past 12 atoms), with core potentials beyond Kr, and with diffuse s and p functions for an anion. Differences of its forces gave the harmonic vibrations. Hirshfeld's charges and spins rest on spherical, spin-restricted Hartree–Fock atoms in their ground configurations, with fractional fillings.", "search": "A neutral's shapes, conformers and spins were searched with the learned potential OrbMol-v2, and then with DFT. Each ion was relaxed in its likely spins, first in def2-SVP, from the neutral's structure, from forms that the potential proposed and, with up to 8 atoms, from stretched and bent ones. It's the lowest form that any start reached, even if its bonds changed. Other isomers weren't searched for, and may lie lower.", "energies": "Differences of single points on those structures, with all electrons and scalar relativity (X2C), in x2c-TZVPPall with diffuse s, p and d functions (on H, x2c-TZVPall with a diffuse s). Each electronic state is the lowest found in ωB97X-D3(BJ), and the other methods start from it. Open shells are unrestricted, and so is a singlet where that was found to lower it. The main method is ωB97M-V, whose VV10 term is added after convergence, and B2GP-PLYP is a double hybrid. Each species has the spin that is lowest in ωB97M-V, unless all three other functionals put another lower. PBE0, and r²SCAN more so, tend to spread a hole or an extra electron too widely, which makes such ions too stable. An anion counts only if it holds its electron, in ωB97M-V and at its own structure, since the energy of one that doesn't depends on the basis.", "CCSD(T)": "On BHandHLYP's determinant of the same state, in x2c-QZVPPall with diffuse s to f functions (on H, x2c-TZVPPall with diffuse s and p). The empty orbitals are cut to the natural ones with fillings over about 10⁻⁴, and MP2 adds the rest. The valence is correlated, with the outer core of groups 1 to 12 and the filled d shell of groups 13 and 14. It isn't extrapolated to a complete basis.", "shared_terms": "Every method's value includes the same spin–orbit shift, from two-component X2C with Boettger's screening, in a split-valence basis, with 30% exact and 70% non-collinear Slater exchange, whose spin part is scaled where a transition metal's spin would otherwise change. In tests that scaling itself lowered a state by up to 0.14 eV (2% of an ionisation energy), and which states had it isn't recorded. The shift can also miss much of a degenerate level's lowering, which matters most in small radicals of heavy metals. Adiabatic values and thresholds are for 0 K, with the same unscaled zero-point energies. Vertical ones have none. An affinity is positive where the anion lies below the neutral.", "neutrals_whose_search_was_refined_in_PBE0-D3(BJ)_in_dft": ["TiH3"]}, "checks_against_measurements": ["On 24 measured vertical ionisation energies of transition metals' compounds (d⁰ and d¹⁰ halides and oxides, metallocenes and two carbonyls), ωB97M-V is off by a mean of 0.22 eV (2.3%), which passes the limit of 5% that was set beforehand, as do its trends. It had no case like this one, so this counts as unchecked.", "On 23 measured adiabatic ionisation energies of transition metals' compounds (small oxides, carbonyls, Cp compounds and three monofluorides), ωB97M-V is off by a mean of 0.22 eV (2.9%), which passes the limit of 5% that was set beforehand, as do its trends. It had no case like this one, so this counts as unchecked.", "On 36 measured adiabatic electron affinities of transition metals' compounds (mostly oxides and carbonyls, with only two halides), ωB97M-V is off by a mean of 0.20 eV (9.8%), which passes the limit of 12% that was set beforehand, as do its trends. It had no case like this one, so this counts as unchecked.", "On 14 measured vertical detachment energies (two thirds of them of metal halides' closed-shell anions), ωB97M-V is off by a mean of 0.13 eV (2.7%), but that is too few to judge. It gave no value for 1 more. Its mean signed error is -2.0%, and its largest is 0.22 eV. Its differences between related molecules are 17% off, and 5 of the 5 that are clearly not zero have the right sign. The other methods' mean errors are PBE0-D3(BJ) 11.1% on 14, r²SCAN-D4 15.0% on 14, B2GP-PLYP-D3(BJ) 5.4% on 14, CCSD(T) 1.2% on 14.", "On 16 measured thresholds of dissociative ionisation (of halomethanes, three hydrides and three carbonyls), ωB97M-V is off by a mean of 0.25 eV (2.1%), which passes the limit of 3% that was set beforehand, as do its trends. It had no case like this one, so this counts as unchecked.", "Vertical affinities and the other thresholds have no check of their own."], "check_of_the_search": "120 of these molecules, of up to 25 atoms, were drawn at random and calculated again from other starts, with twice the search. Of 63 main-group ones, 59 kept their ionisation energies and adiabatic affinity within 0.05 eV (about 0.5% of an ionisation energy), and in 1 a value changed by over 0.2 eV or only one search found the ion. Of 57 with a transition metal, 54 kept their ionisation energies and adiabatic affinity within 0.05 eV (about 0.5% of an ionisation energy), and in none a value changed by over 0.2 eV or only one search found the ion.", "check_in_a_second_code": "Psi4 1.11 repeated ωB97M-V's single points for 56 small molecules drawn at random, from its own first guess and with no search for the electronic state. Of 99 adiabatic ionisation energies and affinities, 88 agree within 0.02 eV (about 0.2% of an ionisation energy, or 1% of an affinity), and 9 differ by over 0.1 eV. In 8 of those Psi4's total energies are the higher, as they would be if it stopped in a higher state. The median difference is 0.3 meV. ", "doubts": ["Some of these results are doubtful; see the notes after them."], "ionisation": {"vertical_ionisation_energy": {"eV": {"ωB97M-V": 11.52, "PBE0-D3(BJ)": 11.25, "r²SCAN-D4": 11.12, "B2GP-PLYP-D3(BJ)": 11.43, "CCSD(T)": 11.38}, "agreement": "They agree on its sign, and span 0.40 eV (3% of ωB97M-V's).", "of_which_eV": {"spin–orbit": 0.0}}, "adiabatic_ionisation_energy": {"the_ion_is": "rearranged", "eV": {"ωB97M-V": 7.72, "PBE0-D3(BJ)": 7.66, "r²SCAN-D4": 7.85, "B2GP-PLYP-D3(BJ)": 7.75, "CCSD(T)": 7.87}, "agreement": "They agree on its sign, and span 0.21 eV (3% of ωB97M-V's).", "of_which_eV": {"zero-point": 0.1, "spin–orbit": 0.0}}, "the_ion's_relaxation_from_the_neutral's_structure_in_ωB97M-V_eV": -3.91, "the_orbital_that_is_emptied_in_ωB97M-V": {"percent_on": {"H 1s": 58, "Ti 3d": 35, "beyond the free atoms' filled and partly filled shells": 4}, "rms_radius_Å": 1.6, "without_that_electron_it_is_a": "doublet"}, "notes": ["TiH3Cl⁺ has 1 new H–H contact at a bonding distance (0.77 Å).", "A spectrum is unlikely to show the adiabatic value, since that form is so unlike the neutral, and a barrier may lie between them.", "In the search's def2-SVP, the lowest form with the neutral's bonds is a doublet 4.4 eV higher, which may not be a minimum."]}, "attachment": {"vertical_electron_affinity": {"eV": {"ωB97M-V": 1.66, "PBE0-D3(BJ)": 1.58, "r²SCAN-D4": 1.38, "B2GP-PLYP-D3(BJ)": 1.48, "CCSD(T)": 1.54}, "agreement": "They agree on its sign, and span 0.28 eV (17% of ωB97M-V's).", "of_which_eV": {"spin–orbit": 0.0}}, "adiabatic_electron_affinity": {"eV": {"ωB97M-V": 2.11, "PBE0-D3(BJ)": 2.01, "r²SCAN-D4": 1.79, "B2GP-PLYP-D3(BJ)": 1.91, "CCSD(T)": 1.94}, "agreement": "They agree on its sign, and span 0.32 eV (15% of ωB97M-V's).", "of_which_eV": {"zero-point": 0.09, "spin–orbit": 0.0}}, "anion's_vertical_detachment_energy": {"eV": {"ωB97M-V": 2.41, "PBE0-D3(BJ)": 2.27, "r²SCAN-D4": 2.03, "B2GP-PLYP-D3(BJ)": 2.18, "CCSD(T)": 2.21}, "agreement": "They agree on its sign, and span 0.38 eV (16% of ωB97M-V's).", "of_which_eV": {"spin–orbit": 0.0}}, "the_ion's_relaxation_from_the_neutral's_structure_in_ωB97M-V_eV": -0.35, "the_extra_electron's_orbital_in_the_relaxed_anion_in_ωB97M-V": {"percent_on": {"Ti 3d": 91, "beyond the free atoms' filled and partly filled shells": 6}, "rms_radius_Å": 1.1, "without_that_electron_it_is_a": "singlet"}}, "breaking": {"a_threshold_is": "The least energy that an electron has to bring, for two parts at rest in their lowest forms. An ion can appear later than that, since no barrier or rate of breaking is calculated, and attachment happens only at the molecule's resonances, which aren't calculated either. A negative threshold means that the step gives out energy. To break a bond into neutrals or an ion pair, an electron usually has to excite the molecule first, which can take several eV more than the energy given. Only the breaks that are listed were calculated, and another, such as one within a ligand or the loss of H2 or HX, may need less.", "breaks": [{"parts": [{"species": "TiH2Cl", "name": "chlorodihydridotitanium", "spins": {"TiH2Cl": "doublet", "TiH2Cl⁺": "triplet", "TiH2Cl⁻": "triplet"}, "in_ωB97M-V_eV": {"adiabatic ionisation energy, to TiH2Cl⁺ (rearranged)": 7.41, "adiabatic electron affinity": 1.61}, "notes": ["TiH2Cl⁺ has 1 new H–H contact at a bonding distance (0.77 Å)."]}, {"species": "H", "name": "hydrogen atom", "spins": {"H": "doublet", "H⁺": "singlet", "H⁻": "singlet"}, "in_ωB97M-V_eV": {"adiabatic ionisation energy": 13.45, "adiabatic electron affinity": 0.76}}], "thresholds": [{"bond dissociation energy at 0 K": "TiH3Cl → TiH2Cl + H", "eV": {"ωB97M-V": 2.2, "PBE0-D3(BJ)": 2.16, "r²SCAN-D4": 2.42, "B2GP-PLYP-D3(BJ)": 2.25, "CCSD(T)": 2.36}, "agreement": "They agree on its sign, and span 0.26 eV (12% of ωB97M-V's).", "of_which_eV": {"zero-point": -0.21, "spin–orbit": 0.0}}, {"dissociative ionisation": "e⁻ + TiH3Cl → TiH2Cl⁺ (rearranged) + H + 2 e⁻", "eV": {"ωB97M-V": 9.61, "PBE0-D3(BJ)": 9.54, "r²SCAN-D4": 9.93, "B2GP-PLYP-D3(BJ)": 9.62, "CCSD(T)": 9.96}, "agreement": "They agree on its sign, and span 0.42 eV (4% of ωB97M-V's).", "of_which_eV": {"zero-point": -0.11, "spin–orbit": 0.0}, "dissociation_energy_of_TiH3Cl⁺_into_these_in_ωB97M-V_eV": 1.9}, {"dissociative ionisation": "e⁻ + TiH3Cl → TiH2Cl + H⁺ + 2 e⁻", "eV": {"ωB97M-V": 15.66, "PBE0-D3(BJ)": 15.8, "r²SCAN-D4": 16.02, "B2GP-PLYP-D3(BJ)": 15.82, "CCSD(T)": 15.97}, "agreement": "They agree on its sign, and span 0.36 eV (2% of ωB97M-V's).", "of_which_eV": {"zero-point": -0.21, "spin–orbit": 0.0}, "dissociation_energy_of_TiH3Cl⁺_into_these_in_ωB97M-V_eV": 7.94}, {"dissociative attachment": "e⁻ + TiH3Cl → TiH2Cl⁻ + H", "eV": {"ωB97M-V": 0.6, "PBE0-D3(BJ)": 0.6, "r²SCAN-D4": 0.92, "B2GP-PLYP-D3(BJ)": 0.78, "CCSD(T)": 0.9}, "agreement": "They agree on its sign, and span 0.32 eV (53% of ωB97M-V's).", "of_which_eV": {"zero-point": -0.26, "spin–orbit": 0.0}, "dissociation_energy_of_TiH3Cl⁻_into_these_in_ωB97M-V_eV": 2.71}, {"dissociative attachment": "e⁻ + TiH3Cl → TiH2Cl + H⁻", "eV": {"ωB97M-V": 1.44, "PBE0-D3(BJ)": 1.58, "r²SCAN-D4": 1.74, "B2GP-PLYP-D3(BJ)": 1.74, "CCSD(T)": 1.64}, "agreement": "They agree on its sign, and span 0.30 eV (21% of ωB97M-V's).", "of_which_eV": {"zero-point": -0.21, "spin–orbit": 0.0}, "dissociation_energy_of_TiH3Cl⁻_into_these_in_ωB97M-V_eV": 3.55}, {"ion pair": "e⁻ + TiH3Cl → TiH2Cl⁺ (rearranged) + H⁻ + e⁻", "eV": {"ωB97M-V": 8.85, "PBE0-D3(BJ)": 8.95, "r²SCAN-D4": 9.25, "B2GP-PLYP-D3(BJ)": 9.11, "CCSD(T)": 9.24}, "agreement": "They agree on its sign, and span 0.40 eV (5% of ωB97M-V's).", "of_which_eV": {"zero-point": -0.11, "spin–orbit": 0.0}}]}, {"parts": [{"species": "TiH3", "name": "titanium trihydride", "spins": {"TiH3": "doublet", "TiH3⁺": "triplet", "TiH3⁻": "triplet"}, "in_ωB97M-V_eV": {"adiabatic ionisation energy, to TiH3⁺ (rearranged)": 7.07, "adiabatic electron affinity": 1.21}, "notes": ["TiH3⁺ has 1 new H–H contact at a bonding distance (0.77 Å).", "In the search's def2-SVP, the lowest form with the neutral's bonds is a triplet 3.1 eV higher, which may not be a minimum."]}, {"species": "Cl", "name": "chlorine atom", "spins": {"Cl": "doublet", "Cl⁺": "triplet", "Cl⁻": "singlet"}, "in_ωB97M-V_eV": {"adiabatic ionisation energy": 12.99, "adiabatic electron affinity": 3.59}}], "thresholds": [{"bond dissociation energy at 0 K": "TiH3Cl → TiH3 + Cl", "eV": {"ωB97M-V": 4.33, "PBE0-D3(BJ)": 4.4, "r²SCAN-D4": 4.69, "B2GP-PLYP-D3(BJ)": 4.49, "CCSD(T)": 4.56}, "agreement": "They agree on its sign, and span 0.36 eV (8% of ωB97M-V's).", "of_which_eV": {"zero-point": -0.11, "spin–orbit": -0.04}}, {"dissociative ionisation": "e⁻ + TiH3Cl → TiH3⁺ (rearranged) + Cl + 2 e⁻", "eV": {"ωB97M-V": 11.4, "PBE0-D3(BJ)": 11.44, "r²SCAN-D4": 11.89, "B2GP-PLYP-D3(BJ)": 11.5, "CCSD(T)": 11.8}, "agreement": "They agree on its sign, and span 0.49 eV (4% of ωB97M-V's).", "of_which_eV": {"zero-point": 0.0, "spin–orbit": -0.04}, "dissociation_energy_of_TiH3Cl⁺_into_these_in_ωB97M-V_eV": 3.68}, {"dissociative ionisation": "e⁻ + TiH3Cl → TiH3 + Cl⁺ + 2 e⁻", "eV": {"ωB97M-V": 17.32, "PBE0-D3(BJ)": 17.37, "r²SCAN-D4": 17.72, "B2GP-PLYP-D3(BJ)": 17.38, "CCSD(T)": 17.46}, "agreement": "They agree on its sign, and span 0.40 eV (2% of ωB97M-V's).", "of_which_eV": {"zero-point": -0.11, "spin–orbit": -0.01}, "dissociation_energy_of_TiH3Cl⁺_into_these_in_ωB97M-V_eV": 9.6}, {"dissociative attachment": "e⁻ + TiH3Cl → TiH3⁻ + Cl", "eV": {"ωB97M-V": 3.12, "PBE0-D3(BJ)": 3.21, "r²SCAN-D4": 3.55, "B2GP-PLYP-D3(BJ)": 3.41, "CCSD(T)": 3.45}, "agreement": "They agree on its sign, and span 0.43 eV (14% of ωB97M-V's).", "of_which_eV": {"zero-point": -0.19, "spin–orbit": -0.04}, "dissociation_energy_of_TiH3Cl⁻_into_these_in_ωB97M-V_eV": 5.23}, {"dissociative attachment": "e⁻ + TiH3Cl → TiH3 + Cl⁻", "eV": {"ωB97M-V": 0.75, "PBE0-D3(BJ)": 0.88, "r²SCAN-D4": 1.12, "B2GP-PLYP-D3(BJ)": 0.99, "CCSD(T)": 1.04}, "agreement": "They agree on its sign, and span 0.37 eV (49% of ωB97M-V's).", "of_which_eV": {"zero-point": -0.11, "spin–orbit": 0.0}, "dissociation_energy_of_TiH3Cl⁻_into_these_in_ωB97M-V_eV": 2.85}, {"ion pair": "e⁻ + TiH3Cl → TiH3⁺ (rearranged) + Cl⁻ + e⁻", "eV": {"ωB97M-V": 7.81, "PBE0-D3(BJ)": 7.92, "r²SCAN-D4": 8.32, "B2GP-PLYP-D3(BJ)": 7.99, "CCSD(T)": 8.27}, "agreement": "They agree on its sign, and span 0.51 eV (7% of ωB97M-V's).", "of_which_eV": {"zero-point": 0.0, "spin–orbit": 0.0}}]}], "notes": ["In ωB97M-V the lowest dissociative ionisation here is e⁻ + TiH3Cl → TiH2Cl⁺ (rearranged) + H + 2 e⁻, at 9.61 eV. It's the lowest in the other methods too.", "Of the thresholds given, the lowest whose ion keeps its own bonds is e⁻ + TiH3Cl → TiH2Cl + H⁺ + 2 e⁻, at 15.66 eV.", "In ωB97M-V the lowest dissociative attachment here is e⁻ + TiH3Cl → TiH2Cl⁻ + H, at 0.60 eV. It's the lowest in the other methods too."]}, "structures": [{"species": "TiH3Cl", "spin": "singlet", "starts_relaxed": {"by the learned potential": 16, "by DFT": 5}, "in_ωB97X-D3(BJ)": {"parts": [{"part": "Ti", "count": 1, "Hirshfeld_charge_e": 0.52}, {"part": "H", "count": 3, "distances_Å": {"Ti–H": 1.681}, "Hirshfeld_charge_e": -0.13}, {"part": "Cl", "count": 1, "distances_Å": {"Ti–Cl": 2.166}, "Hirshfeld_charge_e": -0.13}], "angles_degrees": {"Cl–Ti–H": [110], "H–Ti–H": [109]}, "zero_point_energy_eV": 0.515, "harmonic_wavenumbers_cm⁻¹": "351 356 427 551 552 616 1803 1803 1853", "atoms_Å": "Ti 0.000 0.000 0.000; H 0.317 -1.530 -0.621; H -1.650 0.142 0.288; H 0.459 1.155 -1.132; Cl 1.101 0.292 1.842"}}, {"species": "TiH3Cl⁺", "spin": "doublet", "⟨S²⟩_in_ωB97M-V": 0.76, "starts_relaxed": {"by the learned potential": 22, "by DFT": 10}, "in_ωB97X-D3(BJ)": {"parts": [{"part": "Ti", "count": 1, "Hirshfeld_charge_e": 0.89, "Hirshfeld_spin": 1.0}, {"part": "H", "count": 1, "distances_Å": {"Ti–H": 2.038}, "Hirshfeld_charge_e": 0.11, "Hirshfeld_spin": 0.02}, {"part": "H", "count": 1, "distances_Å": {"Ti–H": 1.656}, "Hirshfeld_charge_e": -0.09, "Hirshfeld_spin": -0.01}, {"part": "H", "count": 1, "distances_Å": {"Ti–H": 2.071}, "Hirshfeld_charge_e": 0.1, "Hirshfeld_spin": 0.02}, {"part": "Cl", "count": 1, "distances_Å": {"Ti–Cl": 2.117}, "Hirshfeld_charge_e": 0.0, "Hirshfeld_spin": -0.02}], "angles_degrees": {"Cl–Ti–H": [102, 111], "H–Ti–H": [22, 72, 92]}, "zero_point_energy_eV": 0.618, "harmonic_wavenumbers_cm⁻¹": "182 325 361 479 568 1029 1099 1878 4051", "atoms_Å": "Ti 0.000 0.000 0.000; H -0.353 -1.108 -1.674; H -1.636 -0.062 -0.251; H 0.376 -0.911 -1.822; Cl 0.617 -1.487 1.375"}}, {"species": "TiH3Cl⁻", "spin": "doublet", "⟨S²⟩_in_ωB97M-V": 0.76, "starts_relaxed": {"by the learned potential": 22, "by DFT": 9}, "in_ωB97X-D3(BJ)": {"parts": [{"part": "Ti", "count": 1, "Hirshfeld_charge_e": 0.1, "Hirshfeld_spin": 0.97}, {"part": "H", "count": 3, "distances_Å": {"Ti–H": 1.781}, "Hirshfeld_charge_e": -0.24, "Hirshfeld_spin": 0.01}, {"part": "Cl", "count": 1, "distances_Å": {"Ti–Cl": 2.327}, "Hirshfeld_charge_e": -0.37, "Hirshfeld_spin": 0.02}], "angles_degrees": {"Cl–Ti–H": [105, 114, 117], "H–Ti–H": [102, 109, 111]}, "zero_point_energy_eV": 0.427, "harmonic_wavenumbers_cm⁻¹": "161 342 345 421 545 561 1463 1465 1582", "atoms_Å": "Ti 0.000 0.000 0.000; H 0.381 -1.640 -0.580; H -1.772 0.164 0.140; H 0.377 1.215 -1.252; Cl 1.223 0.240 1.965"}}], "notes_on_the_results": {"doubts": ["ωB97M-V is 0.46 eV from CCSD(T) for e⁻ + TiH3Cl → TiH3⁺ (rearranged) + Cl⁻ + e⁻ (and over 0.35 eV for 2 more thresholds), so the main value is unsure.", "CCSD(T) is unsure, since its triples move it by 0.62 eV for e⁻ + TiH3Cl → TiH3⁺ (rearranged) + Cl + 2 e⁻."]}, "run_times": ["search over shapes, conformers and spins, with the learned potential OrbMol-v2, 2 runs (4 to 5 atoms): 13 s each on 4 vCPUs (AMD EPYC).", "ωB97X-D3(BJ) relaxations of a neutral species, with its vibrations, and its single points in four functionals and with spin–orbit coupling, and its ions at that structure, its Hartree–Fock orbitals and its dipole in small fields, in PySCF, 5 runs (1 to 5 atoms): 6 to 310 s each on 4 vCPUs (AMD EPYC).", "CCSD(T) in a quadruple-zeta basis, in PySCF, 6 runs (4 to 5 atoms): 81 to 273 s each on 8 vCPUs (AMD EPYC, Intel Xeon).", "search over the ions' shapes, conformers and spins, with the learned potential OrbMol-v2, 3 runs (4 to 5 atoms): 17 to 29 s each on 4 vCPUs (AMD EPYC, Intel Xeon).", "ωB97X-D3(BJ) relaxations of a cation, with its vibrations, and its single points in four functionals and with spin–orbit coupling, in PySCF, 5 runs (1 to 5 atoms): 4 to 528 s each on 4 vCPUs (AMD EPYC).", "ωB97X-D3(BJ) relaxations of an anion, with its vibrations, and its single points in four functionals and with spin–orbit coupling, in PySCF, 5 runs (1 to 5 atoms): 4 to 338 s each on 4 vCPUs (AMD EPYC).", "CCSD(T) in a quadruple-zeta basis, in PySCF, 9 runs (1 to 4 atoms): 4 to 68 s each on 4 vCPUs (AMD EPYC)."]}